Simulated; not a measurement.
{"formula": "Y3PdSi3", "space_group": "Imm2", "property": "magnetic ground state among collinear orders", "method": {"name": "r²SCAN", "program": "dft", "known_error": "On metals with no moment on V to Ni or in an f shell in our tests, it told rightly whether a magnet has a net moment or is an antiferromagnet in 4 of 7, gave moments to 7 of 18 that have no magnetic order, and made weak magnets' moments several times too large. Its competing phases and elements may have used any of our builds. Put on one zero, their energies agreed within 0.13 meV per atom in nine of ten, but about one magnetic run in fifty ended in another state."}, "notes": ["The moments are spins alone, and a site's is that within a sphere whose radius is about 0.4 of its atom's shortest bond.", "A label such as Y1 counts that element's sites, in the structure's order.", "The polarisation is averaged over about 0.1 eV."], "caution": "Some of these results are doubtful; see the notes after them.", "values": {"magnetic_order": "ferromagnetic", "kind_of_order_is_decided_in_this_method": false, "net_moment_μB_per_formula_unit": 0.52, "magnetisation_T": 0.041, "site_moments_μB": {"Y1": 0.07, "Y2": 0.07, "Y3": 0.04}, "spin_polarisation_at_fermi_level_percent": 7, "list_of_orders": [{"order": "parallel spins", "energy_meV_per_magnetic_atom": -1.6}, {"order": "no moments", "energy_meV_per_magnetic_atom": 0}]}, "structure": {"cell": {"a": 3.942, "b": 4.206, "c": 17.928}, "sites": [["Y", "2a", 0, 0, 0], ["Y", "2a", 0, 0, 0.3688], ["Y", "2b", 0, 0.5, 0.6863], ["Pd", "2b", 0, 0.5, 0.1195], ["Si", "2a", 0, 0, 0.5374], ["Si", "2a", 0, 0, 0.8309], ["Si", "2b", 0, 0.5, 0.2496]], "relaxed_in": "r²SCAN", "starting_structure": "a guess, made by putting other elements into a known structure and scaling its cell"}, "ground_state": {"method": "r²SCAN", "program": "dft", "energy_above_hull_meV_per_atom": 62}, "notes_on_the_results": {"notes": ["By their coarse meshes of k-points, the list's energies can be several meV off.", "The crystal lies 62 meV per atom above another structure of this formula, one from Alexandria in space group C2/m.", "The magnetic order is undecided, since the lowest states are too close to rank with confidence. One of them has no moments, and the values are for another. DFT often gives a metal weak moments that the real one lacks, so this one's may not be real.", "This is the lowest state found from eight collinear starts. The list's distances and energies, per Y, are from rougher runs with fewer k-points, on the structure relaxed from parallel spins. With the full k-points, and relaxed only where that promised a gain, the best other state lies 1.7 meV per Y higher."]}}